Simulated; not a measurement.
{"formula": "Cd2PAt", "space_group": "I-42d", "property": "spin–orbit splittings at the band edges", "method": {"name": "r²SCAN with spin–orbit coupling", "program": "dft", "known_error": "In our tests on 11 semiconductors with no atom heavier than tellurium, r²SCAN's split-off energies were typically 5% under the measured ones (in Carrier and Wei, arXiv:cond-mat/0403409), while its gaps are usually too narrow, and its spin splittings have had only one test against measurement (Sakano et al., arXiv:1205.3005)."}, "notes": ["The bands, and so the gap, were made self-consistent with spin–orbit coupling, with no atom moved.", "The remaining notes are on the crystal's structure and ground state.", "Nearly all the compounds of At from which the hull is built are copies of like elements' compounds, so a missing competing phase is likelier than usual.", "Spin–orbit coupling, left out unless a result names it, is strong in At. In our r²SCAN tests it raised four astatides' formation energies by 0.2 eV per At atom, lowered KAtF₄'s by as much, and narrowed the astatides' gaps by up to 0.9 eV.", "The ground state's two gaps alone don't show whether spin–orbit coupling has inverted the bands.", "The gap in r²SCAN+rVV10 is typically 20 to 30% too narrow, by our tests.", "With spin–orbit coupling a gap in r²SCAN+rVV10 is usually too narrow, unless the bands are inverted, so it needn't be nearer the real one than the gap without."], "caution": "Some of these results are doubtful; see the notes after them.", "values": {"r²SCAN_gap_without_the_coupling_eV": 1.16, "r²SCAN_gap_with_the_coupling_eV": 0.78, "valence_top_at": "Γ", "conduction_bottom_at": "Γ", "valence_spin_splitting_meV": 0, "valence_spin_splitting_coefficient_α_eV_Å": 0.08, "conduction_spin_splitting_meV": 0, "conduction_spin_splitting_coefficient_α_eV_Å": 0.06}, "structure": {"cell": {"a": 6.437, "c": 12.591}, "sites": [["Cd", "8d", 0.1569, 0.25, 0.125], ["P", "4a", 0, 0, 0], ["At", "4b", 0, 0, 0.5]], "relaxed_in": "r²SCAN+rVV10", "starting_structure": "a guess, made by putting other elements into another crystal's structure, with its cell estimated from like compounds, by learned potentials and a fit to DFT's volumes"}, "ground_state": {"method": "r²SCAN+rVV10", "program": "dft", "energy_above_hull_meV_per_atom": 3, "magnetic_order": "none"}, "notes_on_the_results": {"notes": ["In so narrow a gap the coupling may have inverted the bands, which this calculation doesn't check.", "Without the coupling, the valence edge at Γ has three levels within 273 meV. With it, the second pair of levels there lies 118 meV lower than the first, and the third 1.08 eV lower. The closest fit to one threefold level has a split-off energy of 994 meV. That doesn't count as a value, since without the coupling another level lies 1.65 eV lower, and the coupling here may be strong enough to mingle the two.", "Without the coupling, the conduction edge isn't a threefold level that lies clear of the other bands, so it gets no split-off energy.", "Spins at the valence edge: the band's two branches lie within 1 meV of each other. Near Γ they part by 2αk, with a linear coefficient α of 0.08 eV Å across [0 0 1] and next to nothing along it. The two branches carry next to no spin.", "Spins at the conduction edge: the band's two branches lie within 1 meV of each other. Near Γ they part by 2αk, with a linear coefficient α of 0.06 eV Å across [0 0 1] and next to nothing along it. The spins turn the opposite way to k as k goes round the point, in Dresselhaus's pattern. Their component along any one axis makes up at most 50% of their squared length, with each direction of k weighted by its splitting squared. Rashba's pattern makes up 0% of the spins' squared length, with the same weights."]}, "run_times": {"this_property": ["r²SCAN single point, 2 runs (8 atoms): 10 s (32 k-points) and 17 s (147 k-points) on 4 vCPUs (Intel Xeon).", "r²SCAN single point with band energies, 2 runs (8 atoms, 32 k-points): 13 s (bands at 10 k-points) and 48 s (bands at 39 k-points) on 4 vCPUs (Intel Xeon).", "r²SCAN+SOC single point with band energies (8 atoms, 32 k-points, with a search for the band edges over many further k-points): 2.2 min on 16 vCPUs (Intel Xeon).", "Together these used 42 vCPU-minutes."]}}